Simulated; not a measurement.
{"formula": "K4CaNp3O12", "space_group": "Im-3m", "property": "orbital make-up of the electronic states", "method": {"name": "r²SCAN+U (U = 1 eV on Np), with Löwdin's projections of the states", "program": "dft", "known_error": "We haven't tested it with a U on an f shell, and without a U another choice of orbitals often changes a share by 10 to 60% of itself, and typically moves a centre by 0.1 eV, or by 0.3 for an early metal's d and 0.7 for a metal's p."}, "notes": ["The DFT code projects the states on free atoms' orbitals, made orthogonal by Löwdin's method, and our own script averages over energy, so counts and shares are approximate.", "A shell's centre is the mean energy of the middle 80% of its filled states, over all its element's atoms, and its marks are the means around their 10% and 90% points. Its count includes its share of the bonds, so a formally empty shell has one too.", "What a shell has below the lowest energy that is counted, as in the 2s bands of N, O and F, is left out, so its count can be short.", "Energies are from the valence-band top, and states are counted down to −12 eV, or −17 for K 3p. A shell may have gaps between its marks, so its centre is a mean and needn't be a level. Weight in a distant band can pull a mark far out, and the centre too.", "The U lowers the filled states of the shell that it acts on and raises the empty ones, so these figures depend on its size.", "In reality the 5f states of Np are much changed by spin–orbit coupling and by correlation, which are left out, so their figures are only a rough guide.", "The shares of the highest filled and the lowest empty state are means over any states that are degenerate with them. Those within 0.3 eV can differ, since a flatter band nearby can outweigh that state.", "The rest of the states lies in shells that aren't named, such as most elements' outer s, or in no orbital, as between the atoms. Most metals' empty p shells aren't projected on, so their neighbours' counts and shares take in part of that weight.", "The empty d shell of Ca is projected on for the shares, and not for the counts.", "The d shells of Ca and Np are wide enough to take in part of the neighbours' states, so their weight in the filled states can be too high.", "The remaining notes are on the crystal's structure and ground state.", "The ground state's moments on neptunium are the spins alone, without the orbital moments that spin–orbit coupling brings. The real moments on neptunium, and their order, may be quite different, or they may vanish.", "With spin–orbit coupling a gap in r²SCAN+U is usually too narrow, so it needn't be nearer the real one than the gap without.", "r²SCAN+U can choose the wrong magnetic order, or give one to a crystal that really has none."], "caution": "The crystal's structure or ground state is in some doubt; see the notes after the results.", "structure": {"cell": {"a": 8.538}, "sites": [["K", "8c", 0.25, 0.25, 0.25], ["Ca", "2a", 0, 0, 0], ["Np", "6b", 0, 0.5, 0.5], ["O", "12d", 0.25, 0, 0.5], ["O", "12e", 0.2742, 0, 0]], "relaxed_in": "r²SCAN+U (U = 1 eV on Np)", "starting_structure": "a calculated one from the Alexandria database"}, "values": {"filled_shells": {"K 3p": {"electrons_per_atom": 6.0, "centre_eV": -11.73, "lower_mark_eV": -11.8, "upper_mark_eV": -11.7}, "Np 6d": {"electrons_per_atom": 1.7, "centre_eV": -2.98, "lower_mark_eV": -4.0, "upper_mark_eV": -1.8}, "Np 5f": {"electrons_per_atom": 3.6, "centre_eV": -1.25, "lower_mark_eV": -2.5, "upper_mark_eV": -0.1}, "O 2p": {"electrons_per_atom": 4.7, "centre_eV": -1.91, "lower_mark_eV": -3.4, "upper_mark_eV": -0.4}}, "shares_within_0.3_eV_of_the_valence_band_top_percent": {"O 2p": 54, "Np 5f": 41, "the rest": 4}, "shares_within_0.3_eV_of_the_conduction_band_bottom_percent": {"Np 5f": 91, "O 2p": 6, "Np 6d": 1, "the rest": 2}, "shares_of_the_highest_filled_state_percent": {"O 2p": 81, "Np 5f": 12, "the rest": 7}, "shares_of_the_lowest_empty_state_percent": {"Np 5f": 96, "O 2p": 1, "the rest": 2}}, "ground_state": {"method": "r²SCAN+U", "program": "dft", "energy_above_hull_meV_per_atom": 0, "magnetic_order": "antiferromagnetic"}, "notes_on_the_results": {"notes": ["The highest energy at which K 3p holds most of the states is −11.64 eV, and the next band begins 7.50 eV above that.", "The remaining notes are on the crystal's structure and ground state.", "The electrons with a U may settle in several states, and this is the lowest that a search found in this cell.", "The ground state's band edges weren't searched for again with spin–orbit coupling, so its gap with that may be too wide."]}, "run_times": {"this_property": ["r²SCAN+U single point with density of states, 2 runs (40 atoms, 3×3×3 k-mesh, 7×7×7 k-mesh for the density of states, spin-polarised): 69 to 95 s each on 16 vCPUs (Intel Xeon).", "Of these, the runs added for the analysis of the shells (methods run: r²SCAN+U) used 25 vCPU-minutes.", "Of these, the runs added for the analysis of the band edges (methods run: r²SCAN+U) used 18 vCPU-minutes.", "A calculation may also rest on runs that weren't added for it."]}}